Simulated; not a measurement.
{"formula": "Zr6Pt7Al16", "space_group": "Fm-3m", "property": "electron–phonon coupling and superconductivity", "method": {"name": "Harmonic phonons and their coupling to the electrons by linear response in r²SCAN, without spin–orbit coupling, and then the isotropic Eliashberg equations, with an assumed μ* of 0.13, the conventional value (arXiv:cond-mat/9604124), which we take at the phonons' root mean square energy", "program": "dft", "known_error": "In our tests on 39 superconductors it gave 0.3 to 5.5 times the measured transition temperature, and typically 1.3 times, on 20 its λ was typically 1.5 times the value inferred from experiment, and a few metals that hardly superconduct, or don't, got transitions of up to 12 K."}, "notes": ["The mesh of phonons stands for a supercell 12 Å wide. The electrons' smearing of 0.4 eV, with which the phonons were calculated, can hide a weak charge-density wave. For the sums over the Fermi surface, the phonons and their coupling were interpolated onto a much denser mesh.", "Spin–orbit coupling is left out, which may matter with Pt.", "Our own script gets the gap at 0 K, which is Δ and not 2Δ, from the isotropic transition by Mitrović's fit, the coherence length from that gap, and the penetration depth from λ and the plasma energy, as means over directions for a crystal without defects."], "values": {"electron_phonon_coupling_lambda": 0.53, "lambda_by_the_element_that_moves": {"Zr": 0.18, "Pt": 0.21, "Al": 0.14}, "three_lowest_branches_share_of_lambda_percent": 23, "most_strongly_coupled_share_of_the_zone_that_gives_half_of_lambda_percent": 43, "superconducting_temperature_K": 1.3, "superconducting_temperature_at_other_mu_star_K": {"0.10": 2.1, "0.16": 0.72}, "superconducting_temperature_anisotropic_K": 1.8, "superconducting_temperature_by_mcmillans_formula_K": 1.5, "superconducting_temperature_by_allen_and_dynes_formula_K": 1.6, "superconducting_gap_meV": 0.2, "gap_spread_percent": 73, "london_penetration_depth_nm": 89, "coherence_length_nm": 250, "sommerfeld_coefficient_with_phonon_enhancement_mJ_per_K2_per_mol_of_formula_units": 37, "states_of_both_spins_at_fermi_level_per_eV_per_atom": 0.35, "plasma_energy_eV": 2.7, "root_mean_square_fermi_speed_1e6_m_per_s": 0.37, "coupling_weighted_logarithmic_mean_phonon_energy_meV": 14, "coupling_weighted_root_mean_square_phonon_energy_meV": 21, "lambda_times_mean_square_phonon_energy_meV2": 220, "phonon_energy_below_which_half_of_lambda_lies_meV": 14, "highest_phonon_energy_meV": 51}, "structure": {"cell": {"a": 12.353}, "sites": [["Zr", "24e", 0.3137, 0, 0], ["Pt", "4a", 0, 0, 0], ["Pt", "24d", 0, 0.25, 0.25], ["Al", "32f", 0.1202, 0.1202, 0.1202], ["Al", "32f", 0.3341, 0.3341, 0.3341]], "relaxed_in": "r²SCAN", "starting_structure": "a calculated one from the Materials Project"}, "ground_state": {"method": "r²SCAN", "program": "dft", "energy_above_hull_meV_per_atom": 0, "magnetic_order": "none"}, "notes_on_the_results": {"notes": ["The anisotropic transition temperature is from equations that let the gap vary over the Fermi surface, and follow the density of states away from the Fermi level. At a quarter of that temperature, the middle 90% of the states at the Fermi level have gaps of 0.14 to 0.32 meV, a spread of 73% of their mean.", "With an eighth of the points on the mesh for the Fermi surface, λ comes out 3% lower, and the transition 0.2 K lower. The density of states on the mesh for the Fermi surface is 4% below the converged one, so λ is probably about as much too low. The figure that is given for the states at the Fermi level is the converged one, and not the mesh's. There were 2 runs, in which the phonons' mesh, the k-points and the Fermi surface's mesh stood for supercells of the following widths. At 12, 37 and 99 Å, the Fermi surface wasn't well resolved, and λ was 0.63. The run at 12, 37 and 148 Å gave this result. The phonons' own mesh wasn't refined. At q = (0.5, 0.5, 0.5) in the reciprocal axes of the cell that is given, where a distortion would double the primitive cell, the phonons are merely interpolated, so an instability there could be missed."]}, "run_times": {"this_property": ["r²SCAN single point (29 atoms, 3×3×3 k-mesh): 9 s on 4 vCPUs (Intel Xeon).", "r²SCAN single point (29 atoms, 6×6×6 k-mesh): 5 s on 16 vCPUs (AMD EPYC).", "r²SCAN relaxation (29 atoms, 5×5×5 k-mesh, 3 steps): 5 s on 16 vCPUs (AMD EPYC).", "r²SCAN DFPT electron–phonon coupling with its ground state, Boltzmann resistivity and Eliashberg equations, 2 runs (29 atoms, 108 k-points, 4-point q-mesh): 5.5 h (6,912-point fine k- and q-mesh) and 5.5 h (2,048-point fine k- and q-mesh) on 60 vCPUs (Intel Xeon).", "Together these used 661 vCPU-hours."]}}